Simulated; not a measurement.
{"material": "amorphous SiO₂/largely crystalline HfO₂ with an oxide layer of 50% Ca and 50% Y", "family": "dipole layers between amorphous silica and largely crystalline hafnia", "design": {"dopant": "Ca", "codopant": "Y", "share": 50}, "added_cations_1e14_per_cm2": {"Ca": 3.63, "Y": 3.63}, "method": "Learned potentials made this structure. NEP89 quenched the two films, and PET-MAD relaxed them, and then, with every mass set to 25 u, melted the middle of the stack at 5000 K, held it at 3200 K for 4.5 ps, cooled it to 1400 K in 9 ps and then to 100 K, and relaxed it. r²SCAN at 500 eV (PAW, Γ point, dipole correction) then relaxed it for up to 12 steps, towards 0.12 eV/Å. Atoms tagged 0 stayed where the potentials put them, and those tagged 2 moved as one body. The undoped stacks' and crystalline oxides' values were calculated beforehand in the DFT code, with the same PAW files. A threshold shift is the vacuum step of a blank, which is the same stack with a layer of HfO₂, less this stack's.", "check_against_measurements": "This method missed its check: for six elements, differences between mean shifts were 0.32 V off, where 0.25 was allowed and predicting no change gives 0.44. That supports a large change's direction, and not its size. The other quantities are unchecked. No measured shift was compared for Ca. Measured with Y alone, in other stacks: −0.14 V for 0.1 nm of its oxide, and −0.22 V for 0.7 nm (Zheng et al., IEEE Transactions on Electron Devices, 2022).", "limits": "There is no silicon channel, gate metal or fixed charge, and the layer was put at the interface by hand. The potentials have no explicit long-range electrostatics. PET-MAD's energies favour large dipoles more than r²SCAN's do, so it probably exaggerates differences between layers. The slab's free faces can set its gap. The melt's height is fixed by an assumed volume for each oxide, which the added thickness mostly repeats.", "note": "This is one small glass. Its step scatters from glass to glass by 0.6 to 1.2 V, depending on the layer, so only the mean of many is a prediction. A state's shares are as the DFT code divides it among the atoms, and another division would give other shares.", "zero_of_the_shifts": "The blank only adds HfO₂ to HfO₂, which should shift nothing, yet its vacuum step lies 0.26 ± 0.05 V from that of the stack with no layer, for an unknown cause. So the zero of these shifts is unsure by about that much, and those from the blank were mostly more negative than the measured ones.", "threshold_shift_of_all_cells_V": {"mean": -0.735, "standard_error": 0.08, "cells": 128, "mean_from_the_stack_with_no_layer": -0.47}, "r2SCAN": {"vacuum_step_hafnia_less_silica_eV": -0.242, "slab_gap_eV": 4.049, "highest_filled_state_shares": {"Si": 0.0, "O": 0.95, "Hf": 0.05, "Y": 0.0, "Ca": 0.0}, "lowest_empty_state_shares": {"Si": 0.04, "O": 0.53, "Hf": 0.32, "Y": 0.04, "Ca": 0.07}, "threshold_shift_V": -1.154, "largest_force_left_eV_per_angstrom": 0.115, "dopants": {"Ca": {"effective_coordination_number": 4.9, "oxygen_bond_angstrom": 2.344, "share_of_its_oxygens_on_Si": 0.3, "share_of_its_oxygens_on_Hf": 0.75}, "Y": {"effective_coordination_number": 4.32, "oxygen_bond_angstrom": 2.206, "share_of_its_oxygens_on_Si": 0.65, "share_of_its_oxygens_on_Hf": 0.41}}, "Si_O_Si_bridges": 41, "oxygens_on_one_Si": 14, "O_O_bonds": 0}, "structure_from_the_learned_potentials": {"cell_angstrom": [10.5, 10.5, 29.0], "elements": "Si O O Si O O O O O O O O O O Si O O O O Si O Si O Si O O O Si O O Si O Si Si O O O O O Si O O Si Si Si Si Si O O O O O O Si Si O O O Si Si Si Si O O O O O O Si Si O O O O Hf O O Hf Hf O O Hf O O O O O Hf Hf O O Hf Hf O O Hf O O O O O Hf O O O Hf Hf Hf O O Hf O O O Hf O O O O O O O O Hf O Hf Hf Hf Hf O O O O O O O O Hf Hf Hf Hf O O O O O O Y O Ca Y O O Y O Ca O O Ca Ca Y O", "tags": "100111110011010010000000101011011001100100010100000110010011110011111001221221222221111112221121211121212221121212221122112211212111221212221111111111111111111111", "positions_angstrom": [[5.973, 5.353, 9.839], [6.033, 1.217, 6.336], [3.886, 8.082, 8.652], [1.92, 7.95, 14.587], [1.002, 1.774, 11.97], [9.824, 7.882, 11.394], [10.01, 0.471, 10.108], [6.393, 3.787, 9.948], [4.447, 2.524, 8.062], [1.002, 2.716, 5.299], [4.465, 3.575, 16.468], [7.675, 1.585, 10.515], [8.086, 0.843, 8.022], [1.259, 7.982, 9.642], [3.244, 1.565, 8.592], [6.092, 9.52, 7.868], [2.012, 4.118, 11.411], [9.304, 9.105, 8.07], [6.905, 5.936, 6.064], [1.547, 9.244, 5.903], [5.449, 5.414, 8.315], [9.769, 4.477, 8.532], [0.288, 3.91, 7.431], [2.596, 6.413, 6.026], [5.636, 1.98, 13.947], [10.462, 9.365, 5.624], [7.728, 9.642, 10.238], [6.982, 0.121, 7.038], [0.466, 7.893, 13.789], [5.046, 5.712, 11.114], [2.14, 1.703, 5.914], [10.271, 5.164, 12.508], [3.05, 0.132, 15.315], [4.805, 9.402, 8.839], [7.857, 9.764, 5.97], [8.946, 3.405, 9.372], [3.198, 7.804, 13.645], [8.753, 5.523, 7.841], [1.642, 5.239, 5.428], [2.362, 2.504, 11.459], [5.622, 3.816, 6.163], [9.032, 7.354, 6.007], [8.516, 5.862, 6.277], [6.458, 9.513, 11.375], [4.952, 2.414, 6.512], [0.172, 0.395, 11.62], [9.152, 8.893, 6.435], [4.192, 6.049, 6.006], [2.104, 0.169, 5.362], [2.278, 7.878, 5.321], [9.487, 4.816, 5.416], [2.623, 1.997, 9.969], [1.241, 9.625, 11.668], [5.515, 5.344, 6.679], [2.284, 7.912, 8.403], [5.252, 9.136, 10.359], [2.138, 6.531, 7.581], [2.01, 1.713, 7.55], [8.452, 0.504, 9.596], [0.918, 8.082, 11.243], [0.791, 5.23, 11.29], [7.767, 3.191, 10.529], [3.814, 0.082, 8.43], [1.738, 9.137, 7.506], [0.078, 5.319, 9.775], [9.542, 0.346, 12.765], [7.277, 6.311, 10.065], [3.713, 2.111, 12.22], [4.71, 1.064, 13.014], [0.465, 4.179, 5.841], [3.65, 2.209, 5.564], [5.806, 0.3, 12.099], [7.3, 10.091, 23.635], [2.052, 3.08, 23.652], [7.489, 5.595, 15.756], [2.052, 10.085, 23.64], [4.495, 6.577, 23.701], [1.835, 8.293, 19.563], [5.924, 3.08, 22.161], [9.739, 3.084, 23.698], [7.299, 3.088, 23.628], [0.679, 10.086, 22.168], [9.741, 6.588, 23.692], [6.618, 5.131, 17.581], [3.756, 0.063, 13.827], [8.58, 9.771, 18.737], [3.093, 6.817, 19.324], [5.325, 3.723, 14.733], [7.446, 5.049, 19.523], [2.052, 6.588, 23.651], [4.495, 3.075, 23.696], [0.681, 3.087, 22.177], [2.266, 4.878, 19.592], [0.624, 0.913, 17.859], [10.064, 4.835, 21.883], [5.14, 2.961, 18.265], [2.088, 8.333, 21.688], [0.77, 10.054, 20.116], [6.107, 10.087, 20.051], [1.961, 9.36, 15.417], [7.336, 8.335, 21.683], [10.417, 5.871, 14.505], [10.063, 8.336, 21.877], [9.429, 5.86, 16.366], [2.091, 4.838, 21.695], [8.594, 8.336, 23.265], [3.344, 1.328, 23.273], [4.912, 10.285, 18.22], [3.113, 9.744, 19.063], [7.338, 4.843, 21.679], [1.85, 1.164, 19.414], [4.495, 10.078, 23.699], [9.188, 4.377, 18.961], [9.741, 10.086, 23.691], [8.591, 1.335, 23.262], [7.335, 1.336, 21.677], [1.379, 4.83, 17.78], [6.148, 6.622, 20.044], [10.063, 1.339, 21.878], [4.808, 1.329, 21.877], [4.077, 4.45, 19.07], [3.5, 4.259, 14.084], [4.813, 4.832, 21.886], [3.344, 8.327, 23.274], [6.445, 3.248, 19.86], [7.224, 8.414, 19.49], [8.591, 4.835, 23.265], [10.08, 9.765, 17.447], [5.925, 10.081, 22.166], [1.279, 3.036, 20.006], [6.232, 1.309, 17.88], [0.723, 6.416, 20.05], [2.088, 1.34, 21.689], [4.812, 8.329, 21.883], [0.26, 3.941, 14.805], [7.301, 6.587, 23.644], [5.901, 8.484, 17.979], [0.682, 6.586, 22.174], [5.93, 6.582, 22.171], [3.347, 4.829, 23.279], [10.185, 5.964, 18.251], [8.499, 6.877, 19.004], [7.495, 3.808, 15.104], [9.222, 9.616, 15.722], [8.034, 3.766, 11.988], [8.49, 6.658, 14.213], [3.715, 1.672, 18.726], [8.853, 7.636, 9.514], [2.347, 1.558, 15.501], [4.814, 6.496, 18.124], [2.139, 3.646, 15.842], [5.846, 5.699, 14.332], [1.702, 6.475, 15.336], [3.748, 5.972, 12.807], [4.189, 10.308, 16.399], [7.815, 1.308, 19.492], [7.047, 8.467, 12.43], [0.525, 8.06, 17.973], [9.194, 2.732, 13.629], [7.306, 6.047, 12.404], [8.982, 8.903, 13.729], [1.695, 6.624, 11.611]]}, "structure_after_r2SCAN": {"cell_angstrom": [10.5, 10.5, 29.0], "elements": "Si O O Si O O O O O O O O O O Si O O O O Si O Si O Si O O O Si O O Si O Si Si O O O O O Si O O Si Si Si Si Si O O O O O O Si Si O O O Si Si Si Si O O O O O O Si Si O O O O Hf O O Hf Hf O O Hf O O O O O Hf Hf O O Hf Hf O O Hf O O O O O Hf O O O Hf Hf Hf O O Hf O O O Hf O O O O O O O O Hf O Hf Hf Hf Hf O O O O O O O O Hf Hf Hf Hf O O O O O O Y O Ca Y O O Y O Ca O O Ca Ca Y O", "tags": "100111110011010010000000101011011001100100010100000110010011110011111001221221222221111112221121211121212221121212221122112211212111221212221111111111111111111111", "positions_angstrom": [[6.017, 5.332, 9.827], [6.033, 1.217, 6.336], [3.886, 8.082, 8.652], [2.043, 7.954, 14.472], [1.034, 1.765, 11.965], [9.857, 7.865, 11.4], [10.054, 0.46, 10.086], [6.425, 3.76, 9.906], [4.447, 2.524, 8.062], [1.002, 2.716, 5.299], [4.62, 3.512, 16.424], [7.726, 1.565, 10.51], [8.086, 0.843, 8.022], [1.264, 7.967, 9.649], [3.244, 1.565, 8.592], [6.092, 9.52, 7.868], [2.072, 4.094, 11.383], [9.304, 9.105, 8.07], [6.905, 5.936, 6.064], [1.547, 9.244, 5.903], [5.449, 5.414, 8.315], [9.769, 4.477, 8.532], [0.288, 3.91, 7.431], [2.596, 6.413, 6.026], [5.716, 1.957, 13.913], [10.462, 9.365, 5.624], [7.765, 9.624, 10.219], [6.982, 0.121, 7.038], [0.592, 7.891, 13.665], [5.107, 5.687, 11.111], [2.14, 1.703, 5.914], [10.334, 5.119, 12.466], [3.202, 0.066, 15.266], [4.805, 9.402, 8.839], [7.857, 9.764, 5.97], [8.967, 3.388, 9.356], [3.307, 7.836, 13.511], [8.753, 5.523, 7.841], [1.642, 5.239, 5.428], [2.406, 2.481, 11.459], [5.622, 3.816, 6.163], [9.032, 7.354, 6.007], [8.516, 5.862, 6.277], [6.503, 9.498, 11.353], [4.952, 2.414, 6.512], [0.218, 0.377, 11.598], [9.152, 8.893, 6.435], [4.192, 6.049, 6.006], [2.104, 0.169, 5.362], [2.278, 7.878, 5.321], [9.487, 4.816, 5.416], [2.626, 1.965, 9.97], [1.296, 9.622, 11.63], [5.515, 5.344, 6.679], [2.284, 7.912, 8.403], [5.283, 9.125, 10.346], [2.138, 6.531, 7.581], [2.01, 1.713, 7.55], [8.492, 0.483, 9.583], [0.957, 8.061, 11.277], [0.852, 5.205, 11.252], [7.791, 3.168, 10.511], [3.814, 0.082, 8.43], [1.738, 9.137, 7.506], [0.111, 5.304, 9.753], [9.592, 0.314, 12.74], [7.332, 6.279, 10.041], [3.764, 2.079, 12.196], [4.791, 1.049, 12.976], [0.465, 4.179, 5.841], [3.65, 2.209, 5.564], [5.881, 0.318, 12.032], [7.522, 9.999, 23.567], [2.274, 2.988, 23.584], [7.645, 5.55, 15.717], [2.274, 9.992, 23.572], [4.717, 6.484, 23.634], [2.045, 8.202, 19.497], [6.146, 2.988, 22.093], [9.961, 2.991, 23.63], [7.521, 2.995, 23.561], [0.901, 9.993, 22.101], [9.963, 6.495, 23.624], [6.797, 5.025, 17.526], [3.871, 0.003, 13.764], [8.793, 9.674, 18.681], [3.294, 6.723, 19.272], [5.456, 3.708, 14.698], [7.658, 4.957, 19.47], [2.273, 6.495, 23.583], [4.717, 2.982, 23.628], [0.903, 2.994, 22.11], [2.459, 4.785, 19.533], [0.824, 0.85, 17.801], [10.286, 4.742, 21.815], [5.332, 2.876, 18.21], [2.31, 8.24, 21.621], [0.973, 9.955, 20.038], [6.31, 10.002, 19.968], [2.087, 9.32, 15.36], [7.558, 8.242, 21.616], [10.559, 5.836, 14.453], [10.284, 8.244, 21.809], [9.594, 5.795, 16.298], [2.313, 4.745, 21.628], [8.816, 8.243, 23.198], [3.566, 1.235, 23.206], [5.113, 10.197, 18.142], [3.314, 9.653, 18.989], [7.56, 4.75, 21.612], [2.058, 1.069, 19.352], [4.716, 9.985, 23.631], [9.397, 4.295, 18.888], [9.963, 9.993, 23.624], [8.813, 1.243, 23.195], [7.556, 1.243, 21.609], [1.581, 4.767, 17.699], [6.357, 6.532, 19.974], [10.285, 1.246, 21.811], [5.03, 1.236, 21.809], [4.266, 4.354, 19.018], [3.631, 4.213, 14.057], [5.035, 4.739, 21.818], [3.565, 8.234, 23.206], [6.648, 3.159, 19.788], [7.424, 8.326, 19.422], [8.813, 4.742, 23.198], [10.302, 9.683, 17.413], [6.147, 9.988, 22.098], [1.493, 2.945, 19.936], [6.423, 1.228, 17.786], [0.917, 6.323, 19.975], [2.31, 1.247, 21.621], [5.033, 8.236, 21.816], [0.429, 3.916, 14.736], [7.523, 6.494, 23.577], [6.104, 8.395, 17.904], [0.904, 6.493, 22.106], [6.152, 6.489, 22.103], [3.568, 4.736, 23.211], [10.38, 5.892, 18.188], [8.694, 6.792, 18.924], [7.661, 3.783, 15.021], [9.42, 9.504, 15.702], [8.062, 3.767, 11.958], [8.622, 6.636, 14.172], [3.927, 1.572, 18.667], [8.902, 7.627, 9.522], [2.513, 1.495, 15.458], [5.008, 6.404, 18.081], [2.278, 3.561, 15.82], [5.973, 5.691, 14.34], [1.862, 6.464, 15.194], [3.822, 5.946, 12.804], [4.347, 10.208, 16.327], [8.005, 1.21, 19.416], [7.091, 8.448, 12.405], [0.738, 7.965, 17.899], [9.31, 2.737, 13.572], [7.38, 6.043, 12.389], [9.048, 8.871, 13.714], [1.749, 6.59, 11.576]]}, "run_times": ["melt and quench of 2 cells with the learned potential PET-MAD, 64 runs (162 atoms): 2,284 to 5,014 s each on 4 vCPUs (AMD EPYC, Intel Xeon).", "r²SCAN relaxation, 128 runs (162 atoms): 101 to 951 s each on 16 vCPUs (AMD EPYC, Intel Xeon).", "HSE06 single point, 4 runs (162 atoms): 421 to 576 s each on 16 vCPUs (AMD EPYC)."]}